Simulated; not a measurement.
{"formula": "Fe4TeSe3", "space_group": "Amm2", "property": "band gap and magnetic moments under pressure", "method": {"name": "r²SCAN+rVV10, from cells of slightly less and more volume with the shape and atoms relaxed, at 0 K", "program": "dft", "known_error": "In our tests of r²SCAN on nine mostly stiff crystals without moments, the gap's dE/d ln V was on average 1.0 eV from the measured one and its dE/dP 7 meV per GPa, though a soft crystal's error per GPa can be many times that, and those tests say nothing of a magnet's slopes."}, "notes": ["Its molecules, chains or layers are only weakly bound to one another, so the modulus, and any slope per GPa, is rough.", "The slopes leave out spin–orbit coupling, which can change them.", "The remaining notes are on the crystal's structure and ground state.", "In square sheets of Fe in tetrahedra, r²SCAN gives moments that are too large, and often a gap. Real crystals with such sheets are mostly metals, with smaller moments or, as in FeSe and LiFeAs, no magnetic order.", "r²SCAN+rVV10 can choose the wrong magnetic order, or give one to a crystal that really has none."], "caution": "The crystal's structure or ground state is in some doubt; see the notes after the results.", "structure": {"cell": {"a": 3.939, "b": 7.865, "c": 11.463}, "sites": [["Fe", "2a", 0, 0, -0.0022], ["Fe", "2a", 0, 0, 0.5], ["Fe", "4e", 0.5, 0.2519, 0.4993], ["Te", "2b", 0.5, 0, 0.3523], ["Se", "2b", 0.5, 0, 0.8735], ["Se", "4d", 0, 0.2496, 0.6232]], "relaxed_in": "r²SCAN+rVV10", "starting_structure": "a calculated one from the Materials Project"}, "values": {"gap_slope_with_pressure_meV_per_GPa": -63.5, "gap_slope_with_log_volume_eV": 1.47, "least_direct_gap_slope_with_log_volume_eV": 1.31, "log_moment_slope_with_log_volume": 0.19, "hydrostatic_bulk_modulus_GPa": 23.1}, "ground_state": {"method": "r²SCAN+rVV10", "program": "dft", "energy_above_hull_meV_per_atom": 3, "band_gap_eV": 0.59, "band_gap_with_spin_orbit_eV": 0.58, "magnetic_order": "antiferromagnetic"}, "notes_on_the_results": {"notes": ["With 2% less and more volume (steps of 0.02 in ln V), and the shape and atoms relaxed, in the same magnetic order, the pressure changes by +0.50 and −0.42 GPa, which is a bulk modulus of 23.1 GPa. Each 1% of volume changes a by 0.15%, b by 0.15% and c by 0.71%.", "The r²SCAN+rVV10 gap changes by −30 meV when squeezed and by +29 meV when stretched, so dE/d ln V is 1.47 eV and dE/dP is −63.5 meV per GPa.", "The least direct gap changes by −26 meV when squeezed and by +26 meV when stretched, so its dE/d ln V is 1.31 eV and its dE/dP is −56.7 meV per GPa.", "The integral of the spin density's size, which is 1.66 μB per atom, changes by −0.39% when squeezed and by +0.36% when stretched, so d ln m/d ln V is 0.19.", "The remaining notes are on the crystal's structure and ground state.", "In its magnetic order, a distortion strains the crystal by up to 2.8% and shifts atoms by up to 0.02 Å, which is averaged out in the structure that is given."]}, "run_times": {"this_property": ["r²SCAN+rVV10 relaxation in a fixed cell, 7 runs (16 atoms, 128 k-points, spin-polarised): from 25 s (1 step) to 70 s (4 steps) on 16 vCPUs (AMD EPYC), summing to 6.1 min.", "r²SCAN+rVV10 single point with band energies, 3 runs (16 atoms, 128 k-points, bands at 45 k-points, spin-polarised): 45 to 48 s each on 16 vCPUs (AMD EPYC), summing to 2.3 min.", "Together these used 2.2 vCPU-hours."]}}